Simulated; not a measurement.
{"material": "amorphous P₁₄Se₈₆", "family": "infrared chalcogenide glasses", "design": {"base": "Se", "second": "P", "second_percent": 14, "third": null, "third_percent": 0, "fourth": null, "fourth_percent": 0}, "nominal_atomic_percent": {"P": 14.0, "Se": 86.0}, "method": "One cell of this glass, which learned potentials quenched from the melt and DFT then relaxed. One cell's values scatter about the glass's. The melts were cooled under a load, which was chosen to bring six trial glasses near their measured densities. So fast a quench leaves more disorder than a real glass has, and the composition may really crystallise or unmix. VASP then calculated the cells in r²SCAN+rVV10 at one k-point, without spin. A learned potential proposes how the ions follow a strain or a field, and directions in which it slides are pinned. That can leave one cell's modulus a fifth too high. The moduli are Voigt's averages, an upper bound. Neighbours are counted within 0.4 Å of the sum of their covalent radii but not across four-membered rings, and their means are over the atoms. The mean bond length averages each kind of bond's median. The formation energy is from the elements' crystals and molecules, with no correction. The electrons' responses are plain r²SCAN's. The spectrum is of independent electrons on a finer mesh, with the empty bands raised by HSE06's shift. Tauc's line is fitted where α is 100,000 to 400,000 per cm. The index is at 1550 nm, from that spectrum alone. The index leaves out the defects' absorption, below the Tauc gap or under 0.25 eV in r²SCAN. A nearly gapless cell's index can be a fifth from the others'.", "check_against_measurements": {"summary": "Against measurements on chalcogenide films and glasses, this method's mean error, and its root-mean-square error in a change, were: density 3% low and 4% (32 cases, and 1 with no value); Young's modulus 14% low and 20% (32 cases); index 7% high and 11% (18 cases); dielectric constant κ 4% high and 24% (8 cases, and 2 with no value); Tauc gap 22% low and 29% (27 cases). Over amorphous materials of all sorts, they were 1% high and 2% for 50 bond lengths, and 1% high and 13% for 53 coordination numbers. Between like materials the Tauc gap did no better than predicting no change. There were too few cases to judge dielectric constant κ. No formation energy or thermal conductivity was compared.", "properties": {"density": {"bar": "met", "least_change_taken_as_resolved": "10%"}, "Young's modulus": {"bar": "missed, with an error in a change of 20%, against a bar of 13% and 44% for predicting no change", "least_change_taken_as_resolved": "22%"}, "refractive index": {"bar": "missed, with an error in a change of 11%, against a bar of 3.5% and 22% for predicting no change", "least_change_taken_as_resolved": "13%"}, "mean bond length": {"bar": "missed, with an error in a change of 2.7% among films, against a bar of 2% and 22% for predicting no change", "least_change_taken_as_resolved": "4%"}, "mean coordination number": {"bar": "missed, with an error in a change of 13% (15% among films), against a bar of 10% and 69% for predicting no change", "least_change_taken_as_resolved": "17%"}}, "failed": {"Tauc gap, between like materials": "an error in a change of 29%, against a bar of 9% and 24% for predicting no change"}}, "atoms_in_the_cell": {"P": 14, "Se": 86}, "density_g_per_cm3": 3.938, "youngs_modulus_gpa": 10.735, "mean_coordination": 2.14, "mean_bond_length_angstrom": 2.322, "formation_energy_ev_per_atom": 0.068, "bulk_modulus_gpa": 10.877, "shear_modulus_gpa": 4.019, "failures": [], "structure_from_the_learned_potential": {"cubic_cell_side_angstrom": 14.365, "positions_angstrom": {"P": [[12.81, 9.595, 4.103], [13.175, 5.59, 11.581], [1.195, 8.876, 10.917], [14.115, 1.984, 8.421], [8.45, 2.176, 8.319], [5.849, 7.124, 3.378], [11.67, 2.663, 10.79], [4.258, 10.236, 2.132], [2.915, 13.9, 9.786], [12.151, 4.573, 4.176], [3.772, 8.315, 5.904], [12.196, 6.403, 5.447], [6.282, 12.664, 1.891], [1.946, 8.977, 14.171]], "Se": [[10.272, 14.113, 9.723], [10.483, 5.916, 0.067], [2.736, 10.09, 5.539], [13.797, 0.601, 3.236], [11.494, 11.436, 3.599], [1.49, 0.731, 13.77], [10.609, 0.412, 1.745], [10.961, 5.933, 7.311], [10.236, 11.143, 11.142], [12.631, 1.106, 5.194], [8.111, 0.62, 9.961], [2.617, 14.125, 1.338], [8.467, 13.909, 6.394], [8.966, 7.099, 6.963], [8.8, 5.64, 2.525], [6.008, 8.489, 6.432], [13.237, 12.445, 0.583], [3.749, 8.912, 12.775], [1.658, 10.625, 9.515], [13.953, 14.252, 8.642], [0.089, 5.839, 9.692], [9.635, 3.513, 11.451], [13.044, 5.621, 2.383], [0.229, 9.781, 12.788], [8.72, 6.856, 13.232], [6.546, 9.115, 4.247], [1.18, 12.894, 5.048], [6.327, 2.326, 7.553], [12.542, 1.717, 1.564], [3.543, 6.911, 11.487], [0.916, 5.011, 2.682], [13.452, 3.335, 11.978], [7.285, 11.822, 6.502], [14.232, 6.647, 5.927], [1.837, 4.646, 13.522], [0.166, 6.287, 13.283], [2.913, 3.538, 7.493], [10.077, 3.939, 3.526], [6.412, 10.426, 1.257], [9.407, 9.143, 8.106], [4.769, 0.226, 10.93], [2.849, 11.004, 0.448], [11.029, 13.06, 0.139], [13.518, 9.989, 6.252], [6.877, 2.911, 12.825], [11.206, 9.089, 11.796], [6.189, 4.586, 14.331], [7.855, 14.035, 13.563], [6.94, 11.264, 9.936], [9.672, 10.314, 2.624], [5.82, 6.331, 11.531], [4.467, 12.256, 3.223], [0.317, 13.156, 13.215], [5.642, 13.791, 14.356], [2.95, 1.335, 3.035], [11.767, 7.916, 0.77], [5.392, 9.537, 9.829], [8.685, 4.229, 9.447], [6.941, 1.054, 5.558], [3.874, 13.097, 7.816], [4.31, 5.364, 7.879], [2.362, 2.912, 9.757], [4.371, 2.635, 10.873], [14.328, 9.235, 2.709], [2.939, 11.967, 11.023], [6.991, 5.435, 4.224], [9.729, 7.411, 11.164], [8.422, 1.814, 14.309], [0.969, 3.412, 0.972], [5.058, 2.257, 2.776], [10.396, 9.724, 0.44], [2.555, 14.306, 6.331], [8.059, 11.113, 12.026], [2.946, 7.291, 7.733], [13.474, 12.327, 6.104], [13.897, 8.115, 9.531], [3.743, 6.802, 4.161], [11.945, 2.958, 8.628], [5.914, 7.361, 1.263], [4.306, 3.788, 1.04], [9.376, 10.704, 6.38], [11.083, 8.08, 4.371], [6.446, 7.447, 9.517], [14.044, 2.692, 6.215], [7.857, 13.536, 2.978], [11.577, 0.535, 11.513]]}}, "structure_relaxed_by_dft": {"cubic_cell_side_angstrom": 14.497, "positions_angstrom": {"P": [[12.929, 9.625, 4.093], [13.44, 6.006, 11.825], [1.279, 9.446, 10.774], [0.029, 1.798, 8.449], [8.667, 1.931, 8.485], [5.982, 7.102, 3.18], [12.017, 3.137, 10.577], [4.345, 10.289, 1.975], [3.128, 14.21, 9.618], [12.162, 4.65, 4.807], [4.018, 8.121, 5.924], [12.373, 6.658, 5.733], [6.171, 12.838, 1.919], [2.068, 8.969, 14.239]], "Se": [[10.849, 14.472, 9.83], [9.951, 6.232, 14.23], [3.02, 9.933, 5.699], [13.875, 0.467, 3.161], [11.72, 11.545, 3.675], [1.266, 0.724, 14.114], [10.62, 0.179, 1.801], [11.49, 6.544, 7.82], [9.522, 11.687, 11.3], [12.948, 1.02, 5.238], [8.538, 0.503, 10.252], [2.54, 14.1, 1.366], [8.452, 13.958, 6.407], [9.299, 7.303, 7.556], [8.721, 4.509, 2.922], [6.285, 8.125, 6.377], [13.179, 12.422, 0.409], [3.811, 8.691, 12.834], [0.862, 11.47, 9.786], [13.973, 14.281, 8.834], [0.138, 6.272, 9.897], [10.206, 4.421, 11.015], [12.684, 5.399, 2.747], [0.362, 9.765, 12.87], [8.844, 7.405, 12.522], [6.803, 8.919, 4.242], [1.445, 12.835, 5.012], [6.521, 2.177, 7.821], [12.44, 1.643, 1.706], [3.573, 6.571, 11.669], [0.513, 5.008, 2.904], [13.667, 3.741, 11.997], [7.208, 11.878, 6.463], [14.469, 6.831, 5.953], [1.789, 4.617, 13.919], [0.346, 6.441, 13.612], [2.952, 3.39, 7.889], [10.057, 3.855, 4.779], [6.523, 10.649, 1.267], [9.506, 9.54, 8.304], [4.803, 0.177, 11.067], [3.079, 11.002, 0.171], [11.043, 13.275, 14.425], [13.863, 10.011, 6.162], [7.3, 3.037, 12.904], [11.146, 10.116, 11.959], [6.417, 4.505, 0.043], [7.641, 14.013, 13.616], [6.397, 11.2, 10.03], [9.815, 10.456, 2.783], [5.86, 6.215, 11.649], [4.386, 12.262, 3.2], [0.164, 13.317, 13.323], [5.456, 13.943, 0.024], [3.02, 1.238, 3.001], [11.503, 7.87, 0.528], [5.12, 9.266, 9.668], [8.676, 4.142, 9.221], [6.988, 1.072, 5.681], [4.099, 13.074, 7.875], [4.529, 5.084, 7.829], [2.567, 3.172, 10.271], [4.588, 2.645, 11.168], [14.234, 9.084, 2.555], [2.494, 12.622, 11.121], [6.701, 5.092, 3.963], [10.524, 8.064, 11.014], [8.55, 1.588, 14.281], [0.755, 3.418, 1.202], [5.11, 2.107, 2.602], [10.393, 9.925, 0.566], [2.768, 14.251, 6.311], [7.386, 11.077, 12.161], [3.176, 7.052, 7.713], [13.808, 12.349, 6.004], [14.014, 8.521, 9.63], [3.892, 6.744, 4.074], [12.513, 3.139, 8.443], [5.978, 7.465, 1.11], [4.413, 3.762, 0.972], [9.267, 10.762, 6.3], [11.15, 8.186, 4.566], [6.541, 7.409, 9.642], [0.133, 2.379, 6.174], [7.696, 13.759, 3.009], [11.829, 1.117, 11.585]]}}, "run_times": ["melt and quench on a learned NEP in LAMMPS, and an anneal on PET-MAD-S 1.6, 6 runs (100 atoms): 734 to 847 s each on 4 vCPUs (AMD EPYC, Intel Xeon).", "r²SCAN+rVV10 relaxation in VASP, 6 runs (100 atoms): 863 to 2,503 s each on 16 vCPUs (AMD EPYC, Intel Xeon).", "r²SCAN response to a field in VASP, 3 runs (100 atoms): 1,433 to 3,371 s each on 16 vCPUs (AMD EPYC, Intel Xeon).", "r²SCAN+rVV10 force constants in VASP, 3 runs (100 atoms): 424 to 480 s each on 16 vCPUs (AMD EPYC, Intel Xeon).", "r²SCAN+rVV10 elastic constants in VASP, 5 runs (100 atoms): 728 to 1,172 s each on 16 vCPUs (AMD EPYC).", "HSE06 levels in VASP, 4 runs (100 atoms): 138 to 292 s each on 16 vCPUs (AMD EPYC, Intel Xeon).", "r²SCAN optical spectrum in VASP, 4 runs (100 atoms): 401 to 782 s each on 16 vCPUs (AMD EPYC, Intel Xeon).", "r²SCAN response to a field in VASP, with no result: 135 s on 16 vCPUs (AMD EPYC).", "r²SCAN+rVV10 elastic constants in VASP, with no result: 246 s on 16 vCPUs (AMD EPYC)."]}